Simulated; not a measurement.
{"series": "Core levels after a step on hydroxylated anatase TiO₂(001), with 4.7 terminal OH per nm²: SiH₂L₂ binds at O–H and loses L as HL", "what_changes": "the ligand L", "about": "These values are gathered from the members' own records, and the series may have further members that aren't given here. A pair of members is compared in the methods that have both. The methods disagree on it if two put it in opposite orders, each by more than any stated margin, and it's otherwise too close to tell if one is within that margin. Signs are counted likewise. A percentage is null where the mean size is within the margin. Agreement between methods doesn't show that they're right.", "quantities": [{"quantity": "Si 2p3/2 binding energy from the clean face's vacuum level, in eV", "methods_and_checks": ["Plane-wave PAW DFT in VASP 6.6.1, as the difference of total energies with and without a core hole, corrected on a surface for the hole's periodic images. Each functional takes the same structure, which r²SCAN+rVV10 in our DFT code relaxed, mostly from a learned potential's proposal. Each element's binding energies are tied to one measured line, so the functionals' agreement on their size shows little, and it's their changes between members that test them. The runs have a frozen core, and on our test molecules r²SCAN's 2p shifts of Al, Si, P and S were on average 6 to 7% larger than all-electron PySCF's, by up to 0.6 eV, and some metals' were off by as large a share or more. A small shift whose initial- and final-state parts nearly cancel can be off by a larger one. A member with unlike atoms of an element gives the sort that its note names. Unless the quantity names an element, that atom can be of another element from one member to the next, as the one that binds comes first. Outside metals each face has its own zero, its vacuum level, so a change of binding energy between faces includes that of their potentials, and spectra wouldn't show it as it stands. Members can differ in their site and coverage, and their own records have the known errors."], "members": [{"member": "Cl", "note": "2p3/2 of Si in ClH2Si, bonded to 2 H and Cl, and to O of the surface; its own record has a doubt; its sort is unchecked against measurements", "r²SCAN": 107.32, "HSE06": 107.4, "PBEsol": 107.17}, {"member": "NEt₂", "note": "2p3/2 of Si in C4H12NSi, bonded to 2 H and N, and to O of the surface; its sort is unchecked against measurements", "r²SCAN": 106.31, "HSE06": 106.37, "PBEsol": 106.2}], "agreement": {"margin": 0.1, "all methods": {"on_each_member's_sign": {"agree": 2, "disagree": 0}, "on_each_pair's_order": {"agree": 1, "disagree": 0}}, "HSE06 against r²SCAN": {"on_each_member's_sign": {"agree": 2, "disagree": 0}, "on_each_pair's_order": {"agree": 1, "disagree": 0}, "mean_difference": 0.07, "mean_absolute_difference_as_percent_of_the_mean_size": 0.1, "mean_absolute_difference_in_changes_between_members_as_percent_of_their_mean_size": 2.0}, "PBEsol against r²SCAN": {"on_each_member's_sign": {"agree": 2, "disagree": 0}, "on_each_pair's_order": {"agree": 1, "disagree": 0}, "mean_difference": -0.13, "mean_absolute_difference_as_percent_of_the_mean_size": 0.1, "mean_absolute_difference_in_changes_between_members_as_percent_of_their_mean_size": 4.0}}}, {"quantity": "shift from the substrate's own line, of a surface atom that the species has changed, in eV", "methods_and_checks": ["Plane-wave PAW DFT in VASP 6.6.1, as the difference of total energies with and without a core hole, corrected on a surface for the hole's periodic images. Each functional takes the same structure, which r²SCAN+rVV10 in our DFT code relaxed, mostly from a learned potential's proposal. Each element's binding energies are tied to one measured line, so the functionals' agreement on their size shows little, and it's their changes between members that test them. The runs have a frozen core, and on our test molecules r²SCAN's 2p shifts of Al, Si, P and S were on average 6 to 7% larger than all-electron PySCF's, by up to 0.6 eV, and some metals' were off by as large a share or more. A small shift whose initial- and final-state parts nearly cancel can be off by a larger one. A member with unlike atoms of an element gives the sort that its note names. Unless the quantity names an element, that atom can be of another element from one member to the next, as the one that binds comes first. Outside metals each face has its own zero, its vacuum level, so a change of binding energy between faces includes that of their potentials, and spectra wouldn't show it as it stands. Members can differ in their site and coverage, and their own records have the known errors."], "members": [{"member": "Cl", "note": "1s of surface O bonded to Ti, and to Si of the species; its own record has a doubt; its sort is unchecked against measurements", "r²SCAN": 1.02, "HSE06": 0.94, "PBEsol": 1.02}, {"member": "NEt₂", "note": "1s of surface O bonded to Ti, and to Si of the species; its sort is unchecked against measurements", "r²SCAN": 0.63, "HSE06": 0.53, "PBEsol": 0.64}], "agreement": {"margin": 0.1, "all methods": {"on_each_member's_sign": {"agree": 2, "disagree": 0}, "on_each_pair's_order": {"agree": 1, "disagree": 0}}, "HSE06 against r²SCAN": {"on_each_member's_sign": {"agree": 2, "disagree": 0}, "on_each_pair's_order": {"agree": 1, "disagree": 0}, "mean_difference": -0.09, "mean_absolute_difference_as_percent_of_the_mean_size": 10.9, "mean_absolute_difference_in_changes_between_members_as_percent_of_their_mean_size": 5.1}, "PBEsol against r²SCAN": {"on_each_member's_sign": {"agree": 2, "disagree": 0}, "on_each_pair's_order": {"agree": 1, "disagree": 0}, "mean_difference": 0.005, "mean_absolute_difference_as_percent_of_the_mean_size": 0.6, "mean_absolute_difference_in_changes_between_members_as_percent_of_their_mean_size": 2.6}}}]}